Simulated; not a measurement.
{"formula": "Cu2ZnSnSe4", "space_group": "I-42m", "property": "point defect", "of": {"defect": "Al on Zn's site"}, "method": {"name": "HSE06 supercell at one k-point, with the atoms held where r²SCAN left them after a search in PBEsol, and corrected for its size", "program": "VASP 6.6.1, with our DFT code for the band gap and the permittivities, and pydefect 0.10.1 for the correction", "known_error": "Twenty donors' levels were 0.13 eV from measured ones on average, but the eight deeper than 0.1 eV were 0.3 off and the worst 1.2; those tests had no host whose gap r²SCAN closes."}, "notes": ["Charges from +1 to −1 were calculated, in a supercell of 48 atoms whose images lie 10.7 Å apart. There, at one mean-value k-point, away from Γ, VASP relaxed eight defect structures with PBEsol, and then, with r²SCAN, the best at each charge that the defect held. A relaxation stops, often at its first step in the second functional, once it is predicted to gain under 4 meV more in the first or 8 meV in the second, and that gain is counted. One that runs out of steps may have up to 50 meV left. The size correction (after Kumagai and Oba) uses a static permittivity of 10.5 to 11.1 by axis, from our DFT code's perturbation theory with r²SCAN. That functional gives this crystal next to no gap, so the permittivity is a rough one, from a coarse k-mesh that avoids the points of high symmetry, and with the response to a field in HSE06.", "A shallow level's depth isn't the hybrid's own, since the model takes its mass and permittivity from the study in r²SCAN.", "The values leave out spin–orbit coupling.", "The remaining notes are on the crystal's structure and ground state.", "r²SCAN puts Cu's and Ag's filled d levels too high, so such a compound's gap is typically 0.6 to 1.1 eV too narrow, and can close."], "caution": "Some of these results are doubtful; see the notes after them.", "structure": {"cell": {"a": 5.69, "c": 11.417}, "sites": [["Cu", "4d", 0, 0.5, 0.25], ["Zn", "2a", 0, 0, 0], ["Sn", "2b", 0, 0, 0.5], ["Se", "8i", 0.2411, 0.2411, 0.1342]], "relaxed_in": "r²SCAN", "starting_structure": "a calculated one from the Materials Project"}, "values": {"host_band_gap_eV": 0.61, "stable_charges": [1, 0], "transition_levels": [{"charges": "+1/0", "above_valence_band_eV": 0.6, "below_conduction_band_eV": 0.01, "kind": "shallow donor"}]}, "ground_state": {"method": "r²SCAN", "program": "our DFT code", "energy_above_hull_meV_per_atom": 9, "magnetic_order": "none"}, "notes_on_the_results": {"notes": ["VASP then ran HSE06 on two of the defect's structures and on the perfect cell, with the atoms held. Those are the states that were stable in r²SCAN or might become so, and the hybrid hasn't tested any other charge. The valence-band top is the perfect cell's highest level, moved by r²SCAN's step from its k-point to the true top, and the gap of 0.6 eV is HSE06's by our DFT code.", "As the Fermi level rises through the gap, the defect's charge goes from +1 to 0. (+1/0) is shallow: no deeper state of its electron was found, and a hydrogen-like model with a calculated band mass of 0.091 free-electron masses binds it by roughly 0.01 eV. No negative state was found to be stable in the gap.", "Counting from the valence-band top, the study from r²SCAN's energies, in the same gap, has (+1/0) shallow, about 0.01 eV from the conduction-band bottom by a hydrogen-like model.", "At a charge of +1, it has 4 Se at 2.42 Å, where Zn had 4 Se at 2.47 Å.", "At a charge of −1 the extra electrons spread widely from each of the search's usual starting structures that settled in PBEsol, whose conduction band lies too low. So four distorted starting structures were relaxed again at a k-point where that band lies 0.24 eV higher. None gave a settled structure with those electrons localised in the gap. A DX centre isn't ruled out.", "With so narrow a gap in r²SCAN the bands are far from parabolic, so the band mass is rough, and so is a shallow level's depth. Only the nearest neighbours are listed, so longer bonds may be left out.", "In r²SCAN the crystal's bands meet or nearly do, so its step to the valence-band top is rough.", "Another form of this crystal is 4 meV per atom lower, so this one may be unstable to a distortion that this supercell can't hold."]}, "run_times": {"this_property": ["Our DFT code, r²SCAN single point (8 atoms, 75 k-points): 9 s on 4 vCPUs (AMD EPYC).", "Our DFT code, HSE06 single point with band energies, 2 runs (8 atoms, 75 k-points): 49 s (bands at 2 k-points) and 58 s (bands at 3 k-points) on 16 vCPUs (AMD EPYC).", "Our DFT code, HSE06 single point (8 atoms, 75 k-points): 31 s on 16 vCPUs (AMD EPYC).", "Our DFT code, r²SCAN single point with band energies (8 atoms, 5×5×5 k-mesh, bands at 4 k-points): 9 s on 4 vCPUs (AMD EPYC).", "Our DFT code, r²SCAN DFPT permittivity and Born charges with their ground state, stopped by an error (8 atoms, 75 k-points): 20 s on 16 vCPUs (AMD EPYC).", "Our DFT code, HSE06 DFPT permittivity and Born charges with their ground state (8 atoms, 75 k-points): 19 min on 32 vCPUs (AMD EPYC).", "Our DFT code, r²SCAN DFPT Γ-point phonons with their ground state (8 atoms, 75 k-points): 11 min on 16 vCPUs (AMD EPYC).", "pydefect, finite-size charge corrections, 8 runs: 2 s each on 4 vCPUs, summing to 16 s.", "Its runs, timed or not, include those on the perfect crystal, and the semilocal search for the defect's structures."]}}